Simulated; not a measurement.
{"series": "Core levels after a step on α-cristobalite SiO₂(101) with 4.9 single silanols per nm²: first a precursor of Si binds at O–H and loses NMe₂ as HNMe₂; and in this step the radical H takes a hydrogen from the grafted group's NMe₂", "what_changes": "the rest of the precursor", "about": "These values are gathered from the members' own records, and the series may have further members that aren't given here. A pair of members is compared in the methods that have both. The methods disagree on it if two put it in opposite orders, each by more than any stated margin, and it's otherwise too close to tell if one is within that margin. Signs are counted likewise. A percentage is null where the mean size is within the margin. Agreement between methods doesn't show that they're right.", "quantities": [{"quantity": "Si 2p3/2 binding energy from the clean face's vacuum level, in eV", "methods_and_checks": ["Plane-wave PAW DFT in VASP 6.6.1, as the difference of total energies with and without a core hole, corrected on a surface for the hole's periodic images. Each functional takes the same structure, which r²SCAN+rVV10 in our DFT code relaxed, mostly from a learned potential's proposal. Each element's binding energies are tied to one measured line, so the functionals' agreement on their size shows little, and it's their changes between members that test them. The runs have a frozen core, and on our test molecules r²SCAN's 2p shifts of Al, Si, P and S were on average 6 to 7% larger than all-electron PySCF's, by up to 0.6 eV, and some metals' were off by as large a share or more. A small shift whose initial- and final-state parts nearly cancel can be off by a larger one. A member with unlike atoms of an element gives the sort that its note names. Unless the quantity names an element, that atom can be of another element from one member to the next, as the one that binds comes first. Outside metals each face has its own zero, its vacuum level, so a change of binding energy between faces includes that of their potentials, and spectra wouldn't show it as it stands. Members can differ in their site and coverage, and their own records have the known errors."], "members": [{"member": "SiH(NMe₂)₃", "note": "2p3/2 of Si in C4H12N2Si, bonded to H and 2 N, and to O of the surface; its sort is unchecked against measurements", "r²SCAN": 107.17, "HSE06": 107.23, "PBEsol": 107.08}, {"member": "SiMe₂(NMe₂)₂", "note": "2p3/2 of Si in C4H11NSi, bonded to N and 2 C, and to O of the surface; its sort is unchecked against measurements", "r²SCAN": 107.03, "HSE06": 107.07, "PBEsol": 106.97}], "agreement": {"margin": 0.1, "all methods": {"on_each_member's_sign": {"agree": 2, "disagree": 0}, "on_each_pair's_order": {"agree": 1, "disagree": 0}}, "HSE06 against r²SCAN": {"on_each_member's_sign": {"agree": 2, "disagree": 0}, "on_each_pair's_order": {"agree": 1, "disagree": 0}, "mean_difference": 0.05, "mean_absolute_difference_as_percent_of_the_mean_size": 0.0, "mean_absolute_difference_in_changes_between_members_as_percent_of_their_mean_size": 14.3}, "PBEsol against r²SCAN": {"on_each_member's_sign": {"agree": 2, "disagree": 0}, "on_each_pair's_order": {"agree": 1, "disagree": 0}, "mean_difference": -0.075, "mean_absolute_difference_as_percent_of_the_mean_size": 0.1, "mean_absolute_difference_in_changes_between_members_as_percent_of_their_mean_size": 21.4}}}, {"quantity": "N 1s binding energy from the clean face's vacuum level, in eV", "methods_and_checks": ["Plane-wave PAW DFT in VASP 6.6.1, as the difference of total energies with and without a core hole, corrected on a surface for the hole's periodic images. Each functional takes the same structure, which r²SCAN+rVV10 in our DFT code relaxed, mostly from a learned potential's proposal. Each element's binding energies are tied to one measured line, so the functionals' agreement on their size shows little, and it's their changes between members that test them. The runs have a frozen core, and on our test molecules r²SCAN's 2p shifts of Al, Si, P and S were on average 6 to 7% larger than all-electron PySCF's, by up to 0.6 eV, and some metals' were off by as large a share or more. A small shift whose initial- and final-state parts nearly cancel can be off by a larger one. A member with unlike atoms of an element gives the sort that its note names. Unless the quantity names an element, that atom can be of another element from one member to the next, as the one that binds comes first. Outside metals each face has its own zero, its vacuum level, so a change of binding energy between faces includes that of their potentials, and spectra wouldn't show it as it stands. Members can differ in their site and coverage, and their own records have the known errors."], "members": [{"member": "SiH(NMe₂)₃", "note": "1s of N in C4H12N2Si, bonded to 2 C and Si; the mean of 1 at 404.12 and 1 at 404.76 in r²SCAN; its sort is unchecked against measurements", "r²SCAN": 404.44, "HSE06": 404.48, "PBEsol": 404.63}, {"member": "SiMe₂(NMe₂)₂", "note": "1s of N in C4H11NSi, bonded to 2 C and Si; its sort is unchecked against measurements", "r²SCAN": 404.75, "HSE06": 404.82, "PBEsol": 404.96}], "agreement": {"margin": 0.1, "all methods": {"on_each_member's_sign": {"agree": 2, "disagree": 0}, "on_each_pair's_order": {"agree": 1, "disagree": 0}}, "HSE06 against r²SCAN": {"on_each_member's_sign": {"agree": 2, "disagree": 0}, "on_each_pair's_order": {"agree": 1, "disagree": 0}, "mean_difference": 0.055, "mean_absolute_difference_as_percent_of_the_mean_size": 0.0, "mean_absolute_difference_in_changes_between_members_as_percent_of_their_mean_size": 9.7}, "PBEsol against r²SCAN": {"on_each_member's_sign": {"agree": 2, "disagree": 0}, "on_each_pair's_order": {"agree": 1, "disagree": 0}, "mean_difference": 0.2, "mean_absolute_difference_as_percent_of_the_mean_size": 0.0, "mean_absolute_difference_in_changes_between_members_as_percent_of_their_mean_size": 6.5}}}, {"quantity": "C 1s binding energy from the clean face's vacuum level, in eV", "methods_and_checks": ["Plane-wave PAW DFT in VASP 6.6.1, as the difference of total energies with and without a core hole, corrected on a surface for the hole's periodic images. Each functional takes the same structure, which r²SCAN+rVV10 in our DFT code relaxed, mostly from a learned potential's proposal. Each element's binding energies are tied to one measured line, so the functionals' agreement on their size shows little, and it's their changes between members that test them. The runs have a frozen core, and on our test molecules r²SCAN's 2p shifts of Al, Si, P and S were on average 6 to 7% larger than all-electron PySCF's, by up to 0.6 eV, and some metals' were off by as large a share or more. A small shift whose initial- and final-state parts nearly cancel can be off by a larger one. A member with unlike atoms of an element gives the sort that its note names. Unless the quantity names an element, that atom can be of another element from one member to the next, as the one that binds comes first. Outside metals each face has its own zero, its vacuum level, so a change of binding energy between faces includes that of their potentials, and spectra wouldn't show it as it stands. Members can differ in their site and coverage, and their own records have the known errors."], "members": [{"member": "SiH(NMe₂)₃", "note": "1s of C in C4H12N2Si, bonded to 3 H and N; its sort is unchecked against measurements", "r²SCAN": 291.25, "HSE06": 291.27, "PBEsol": 291.22}, {"member": "SiMe₂(NMe₂)₂", "note": "1s of C in C4H11NSi, bonded to 3 H and N; its sort is unchecked against measurements", "r²SCAN": 291.25, "HSE06": 291.28, "PBEsol": 291.22}], "agreement": {"margin": 0.1, "all methods": {"on_each_member's_sign": {"agree": 2, "disagree": 0}, "on_each_pair's_order": {"agree": 0, "disagree": 0, "too_close_to_tell": 1}}, "HSE06 against r²SCAN": {"on_each_member's_sign": {"agree": 2, "disagree": 0}, "on_each_pair's_order": {"agree": 0, "disagree": 0, "too_close_to_tell": 1}, "mean_difference": 0.025, "mean_absolute_difference_as_percent_of_the_mean_size": 0.0, "mean_absolute_difference_in_changes_between_members_as_percent_of_their_mean_size": null}, "PBEsol against r²SCAN": {"on_each_member's_sign": {"agree": 2, "disagree": 0}, "on_each_pair's_order": {"agree": 0, "disagree": 0, "too_close_to_tell": 1}, "mean_difference": -0.03, "mean_absolute_difference_as_percent_of_the_mean_size": 0.0, "mean_absolute_difference_in_changes_between_members_as_percent_of_their_mean_size": null}}}, {"quantity": "shift from the substrate's own line, of a surface atom that the species has changed, in eV", "methods_and_checks": ["Plane-wave PAW DFT in VASP 6.6.1, as the difference of total energies with and without a core hole, corrected on a surface for the hole's periodic images. Each functional takes the same structure, which r²SCAN+rVV10 in our DFT code relaxed, mostly from a learned potential's proposal. Each element's binding energies are tied to one measured line, so the functionals' agreement on their size shows little, and it's their changes between members that test them. The runs have a frozen core, and on our test molecules r²SCAN's 2p shifts of Al, Si, P and S were on average 6 to 7% larger than all-electron PySCF's, by up to 0.6 eV, and some metals' were off by as large a share or more. A small shift whose initial- and final-state parts nearly cancel can be off by a larger one. A member with unlike atoms of an element gives the sort that its note names. Unless the quantity names an element, that atom can be of another element from one member to the next, as the one that binds comes first. Outside metals each face has its own zero, its vacuum level, so a change of binding energy between faces includes that of their potentials, and spectra wouldn't show it as it stands. Members can differ in their site and coverage, and their own records have the known errors."], "members": [{"member": "SiH(NMe₂)₃", "note": "1s of surface O bonded to Si, and to Si of the species; its sort is unchecked against measurements", "r²SCAN": -0.38, "HSE06": -0.39, "PBEsol": -0.32}, {"member": "SiMe₂(NMe₂)₂", "note": "1s of surface O bonded to Si, and to Si of the species; its sort is unchecked against measurements", "r²SCAN": -0.31, "HSE06": -0.34, "PBEsol": -0.27}], "agreement": {"margin": 0.1, "all methods": {"on_each_member's_sign": {"agree": 2, "disagree": 0}, "on_each_pair's_order": {"agree": 0, "disagree": 0, "too_close_to_tell": 1}}, "HSE06 against r²SCAN": {"on_each_member's_sign": {"agree": 2, "disagree": 0}, "on_each_pair's_order": {"agree": 0, "disagree": 0, "too_close_to_tell": 1}, "mean_difference": -0.02, "mean_absolute_difference_as_percent_of_the_mean_size": 5.8, "mean_absolute_difference_in_changes_between_members_as_percent_of_their_mean_size": null}, "PBEsol against r²SCAN": {"on_each_member's_sign": {"agree": 2, "disagree": 0}, "on_each_pair's_order": {"agree": 0, "disagree": 0, "too_close_to_tell": 1}, "mean_difference": 0.05, "mean_absolute_difference_as_percent_of_the_mean_size": 14.5, "mean_absolute_difference_in_changes_between_members_as_percent_of_their_mean_size": null}}}]}